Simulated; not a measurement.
{"formula": "Sc4MgPd5", "space_group": "P4/mmm", "property": "Bader charges", "method": {"name": "r²SCAN, with Bader's analysis of the density", "program": "our DFT code", "known_error": "In our tests on over 100 crystals, our DFT code's and VASP's mean charges of an element differed by 0.01 e in the median, and by about 0.3 e at most, in perchlorates, where our DFT code's match a calculation with all the electrons."}, "notes": ["A Bader charge is not an oxidation state: in a salt it's usually smaller, and in an alloy it also counts how the atoms share the space.", "Our own script averages the atoms' charges, and gives any maximum of the density on a bond between two like atoms of a non-metal or metalloid to those atoms.", "Electrons between the atoms, as in an electride, count as an atom's unless the density has a maximum there."], "structure": {"cell": {"a": 3.279, "c": 16.243}, "sites": [["Sc", "2g", 0, 0, 0.1939], ["Sc", "2g", 0, 0, 0.3978], ["Mg", "1a", 0, 0, 0], ["Pd", "1d", 0.5, 0.5, 0.5], ["Pd", "2h", 0.5, 0.5, 0.0962], ["Pd", "2h", 0.5, 0.5, 0.2954]], "relaxed_in": "r²SCAN", "starting_structure": "a calculated one from the Alexandria database"}, "values": {"mean_charges_e": {"Sc": 1.6, "Mg": 1.57, "Pd": -1.6}, "mean_basin_volumes_Å3": {"Sc": 10.8, "Mg": 5.8, "Pd": 25.1}}, "ground_state": {"method": "r²SCAN", "program": "our DFT code", "energy_above_hull_meV_per_atom": 0, "magnetic_order": "none"}, "run_times": {"this_property": ["Our DFT code, r²SCAN single point with Bader charges (10 atoms, 484 k-points): 21 s on 4 vCPUs (AMD EPYC)."]}}